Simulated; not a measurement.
{"material": "amorphous SiO₂/largely crystalline HfO₂ with an oxide layer of 50% Al and 50% Ca", "family": "dipole layers between amorphous silica and largely crystalline hafnia", "design": {"dopant": "Ca", "codopant": "Al", "share": 50}, "added_cations_1e14_per_cm2": {"Al": 3.63, "Ca": 3.63}, "method": "Learned potentials made this structure. NEP89 quenched the two films, and PET-MAD relaxed them, and then, with every mass set to 25 u, melted the middle of the stack at 5000 K, held it at 3200 K for 4.5 ps, cooled it to 1400 K in 9 ps and then to 100 K, and relaxed it. r²SCAN at 500 eV (PAW, Γ point, dipole correction) then relaxed it for up to 12 steps, towards 0.12 eV/Å. Atoms tagged 0 stayed where the potentials put them, and those tagged 2 moved as one body. The undoped stacks' and crystalline oxides' values were calculated beforehand in the DFT code, with the same PAW files. A threshold shift is the vacuum step of a blank, which is the same stack with a layer of HfO₂, less this stack's.", "check_against_measurements": "This method missed its check: for six elements, differences between mean shifts were 0.32 V off, where 0.25 was allowed and predicting no change gives 0.44. That supports a large change's direction, and not its size. The other quantities are unchecked. Measured with Al alone, in other stacks: +40 mV for each 10¹⁴/cm² (Suarez-Segovia et al., IEEE Electron Device Letters), and +0.12 V for 0.56 nm of its oxide (Zheng et al., IEEE Transactions on Electron Devices, 2022). No measured shift was compared for Ca.", "limits": "There is no silicon channel, gate metal or fixed charge, and the layer was put at the interface by hand. The potentials have no explicit long-range electrostatics. PET-MAD's energies favour large dipoles more than r²SCAN's do, so it probably exaggerates differences between layers. The slab's free faces can set its gap. The melt's height is fixed by an assumed volume for each oxide, which the added thickness mostly repeats.", "note": "This is one small glass. Its step scatters from glass to glass by 0.6 to 1.2 V, depending on the layer, so only the mean of many is a prediction. A state's shares are as the DFT code divides it among the atoms, and another division would give other shares.", "zero_of_the_shifts": "The blank only adds HfO₂ to HfO₂, which should shift nothing, yet its vacuum step lies 0.26 ± 0.05 V from that of the stack with no layer, for an unknown cause. So the zero of these shifts is unsure by about that much, and those from the blank were mostly more negative than the measured ones.", "threshold_shift_of_all_cells_V": {"mean": -0.407, "standard_error": 0.08, "cells": 128, "mean_from_the_stack_with_no_layer": -0.143}, "r2SCAN": {"vacuum_step_hafnia_less_silica_eV": -1.283, "slab_gap_eV": 4.151, "highest_filled_state_shares": {"Si": 0.02, "O": 0.96, "Hf": 0.0, "Al": 0.01, "Ca": 0.01}, "lowest_empty_state_shares": {"Si": 0.0, "O": 0.39, "Hf": 0.6, "Al": 0.0, "Ca": 0.0}, "threshold_shift_V": -0.583, "largest_force_left_eV_per_angstrom": 0.061, "dopants": {"Al": {"effective_coordination_number": 4.26, "oxygen_bond_angstrom": 1.811, "share_of_its_oxygens_on_Si": 0.62, "share_of_its_oxygens_on_Hf": 0.44}, "Ca": {"effective_coordination_number": 4.63, "oxygen_bond_angstrom": 2.369, "share_of_its_oxygens_on_Si": 0.69, "share_of_its_oxygens_on_Hf": 0.31}}, "Si_O_Si_bridges": 39, "oxygens_on_one_Si": 19, "O_O_bonds": 0}, "structure_from_the_learned_potentials": {"cell_angstrom": [10.5, 10.5, 29.0], "elements": "Si O O O O Si O Si O O O O O O O O Si O O O O Si Si O Si Si Si Si O O O O O O O O O Si O O O Si Si O O O Si O Si Si Si Si O O Si O O O O O O O Si Si O O Si Si O Si O O O O O O O Hf O O O O O O Hf Hf Hf Hf Hf Hf Hf O O Hf Hf Hf Hf Hf Hf Hf Hf Hf Hf O O O O O Hf O O O Hf O O Hf O O O O O O O O O O O O O Hf O O Hf O O O O O Hf O O O O O Al O Ca Al O O O O Ca O Al Ca O O Al O O Ca", "tags": "000001100110010111111111100010001000000110111110011101001001010011111110221112121112121112222121111112212212211121221112221222122211222211122112111111111111111111", "positions_angstrom": [[9.438, 1.567, 7.601], [3.667, 6.087, 7.76], [10.252, 8.343, 5.981], [7.912, 2.169, 7.754], [0.241, 3.894, 8.882], [0.761, 7.672, 12.165], [5.164, 3.008, 13.898], [0.986, 3.529, 7.509], [6.335, 0.138, 7.516], [3.794, 8.694, 17.901], [5.97, 9.704, 10.196], [3.45, 8.221, 9.284], [4.907, 9.695, 5.624], [1.684, 2.089, 10.638], [9.073, 8.654, 8.48], [3.167, 4.012, 11.531], [10.414, 4.658, 12.686], [7.701, 0.929, 11.257], [1.514, 5.806, 10.088], [4.582, 0.49, 14.583], [2.31, 8.087, 11.862], [6.095, 8.164, 10.714], [8.836, 0.724, 12.42], [0.954, 6.006, 12.509], [0.039, 5.18, 9.817], [6.342, 1.71, 7.871], [2.511, 9.424, 8.694], [1.383, 8.343, 6.184], [0.278, 8.154, 13.635], [2.467, 2.821, 7.631], [5.47, 8.047, 7.564], [5.261, 2.635, 7.055], [6.119, 5.686, 14.79], [9.355, 0.16, 6.82], [1.267, 4.969, 6.835], [10.402, 2.577, 6.745], [9.43, 6.233, 9.221], [3.481, 10.419, 6.036], [10.253, 1.352, 8.995], [1.669, 10.192, 9.821], [5.472, 6.887, 9.837], [2.72, 5.62, 6.514], [4.547, 1.6, 13.414], [9.801, 4.614, 11.191], [5.934, 1.73, 9.466], [5.185, 8.224, 12.064], [2.247, 2.803, 11.947], [7.583, 8.795, 6.235], [6.082, 9.27, 6.7], [6.18, 0.739, 10.744], [3.753, 7.84, 12.743], [9.083, 7.708, 9.815], [2.229, 6.995, 5.75], [10.301, 0.6, 11.581], [9.071, 9.065, 6.891], [2.196, 9.582, 5.465], [10.217, 10.1, 15.406], [1.453, 8.596, 7.79], [3.56, 4.339, 5.848], [7.694, 7.82, 10.664], [3.37, 10.364, 7.676], [10.254, 8.007, 10.956], [4.518, 7.212, 8.573], [3.714, 2.834, 6.534], [8.922, 1.991, 13.422], [9.464, 4.769, 13.939], [0.786, 9.99, 16.613], [6.657, 7.041, 15.478], [2.901, 1.787, 13.043], [0.662, 0.901, 10.247], [5.187, 1.087, 11.984], [3.457, 1.497, 5.604], [0.33, 9.789, 21.508], [3.835, 2.015, 21.716], [0.14, 0.872, 17.7], [7.651, 7.952, 14.65], [3.533, 8.53, 14.149], [7.333, 0.542, 23.097], [5.539, 3.377, 19.875], [7.329, 9.788, 21.51], [1.877, 8.616, 16.165], [5.693, 5.918, 19.404], [1.974, 3.426, 19.677], [5.581, 6.949, 23.528], [7.28, 4.669, 19.344], [3.833, 0.541, 23.096], [1.895, 2.259, 17.659], [7.506, 10.187, 19.456], [2.155, 7.325, 18.258], [2.081, 8.38, 21.993], [9.082, 3.133, 22.012], [9.08, 4.507, 23.482], [2.083, 1.692, 23.532], [9.061, 7.522, 17.892], [5.582, 8.379, 21.992], [0.439, 10.131, 19.516], [5.71, 2.127, 18.174], [3.894, 9.629, 15.856], [5.59, 7.508, 18.124], [3.805, 4.683, 19.317], [3.989, 10.13, 19.346], [7.331, 5.799, 23.107], [3.831, 5.8, 23.106], [5.54, 8.662, 19.831], [9.081, 6.948, 23.528], [5.58, 9.754, 23.46], [3.792, 6.164, 17.819], [2.079, 4.507, 23.481], [5.583, 3.131, 22.013], [4.64, 0.5, 17.429], [7.66, 1.297, 18.099], [5.68, 0.742, 19.721], [0.331, 5.798, 23.106], [1.573, 3.017, 15.884], [3.83, 4.539, 21.527], [0.332, 0.542, 23.096], [9.192, 8.659, 19.818], [5.399, 8.012, 16.064], [9.842, 7.504, 15.904], [0.33, 4.54, 21.526], [5.581, 4.507, 23.481], [7.332, 4.541, 21.526], [2.054, 8.631, 19.852], [0.332, 2.017, 21.717], [9.084, 9.752, 23.461], [2.08, 6.948, 23.526], [6.92, 3.708, 17.678], [3.832, 7.263, 21.711], [0.331, 7.262, 21.709], [9.082, 8.378, 21.993], [0.448, 6.218, 17.878], [8.982, 3.386, 19.866], [2.084, 3.131, 22.012], [9.083, 1.691, 23.534], [7.331, 7.262, 21.71], [7.334, 2.017, 21.718], [7.282, 6.589, 17.007], [9.286, 0.749, 19.858], [0.301, 4.794, 19.415], [5.584, 1.692, 23.535], [2.083, 9.754, 23.461], [2.117, 5.903, 19.714], [8.878, 5.923, 19.173], [3.827, 9.788, 21.508], [9.263, 2.038, 18.576], [3.83, 3.18, 17.869], [0.657, 1.59, 14.38], [1.002, 7.448, 15.168], [8.682, 9.842, 13.184], [3.704, 6.216, 12.699], [2.136, 0.451, 16.346], [0.002, 3.355, 17.956], [3.9, 4.978, 14.742], [1.844, 5.969, 15.224], [9.18, 8.811, 14.514], [7.311, 3.78, 14.018], [7.403, 8.809, 18.011], [0.297, 8.939, 17.875], [2.548, 5.619, 11.501], [2.238, 0.674, 19.218], [0.979, 3.412, 12.847], [0.173, 4.757, 15.979]]}, "structure_after_r2SCAN": {"cell_angstrom": [10.5, 10.5, 29.0], "elements": "Si O O O O Si O Si O O O O O O O O Si O O O O Si Si O Si Si Si Si O O O O O O O O O Si O O O Si Si O O O Si O Si Si Si Si O O Si O O O O O O O Si Si O O Si Si O Si O O O O O O O Hf O O O O O O Hf Hf Hf Hf Hf Hf Hf O O Hf Hf Hf Hf Hf Hf Hf Hf Hf Hf O O O O O Hf O O O Hf O O Hf O O O O O O O O O O O O O Hf O O Hf O O O O O Hf O O O O O Al O Ca Al O O O O Ca O Al Ca O O Al O O Ca", "tags": "000001100110010111111111100010001000000110111110011101001001010011111110221112121112121112222121111112212212211121221112221222122211222211122112111111111111111111", "positions_angstrom": [[9.438, 1.567, 7.601], [3.667, 6.087, 7.76], [10.252, 8.343, 5.981], [7.912, 2.169, 7.754], [0.241, 3.894, 8.882], [0.833, 7.675, 12.074], [5.227, 2.998, 13.835], [0.986, 3.529, 7.509], [6.335, 0.138, 7.516], [3.945, 8.653, 17.754], [6.053, 9.698, 10.148], [3.45, 8.221, 9.284], [4.907, 9.695, 5.624], [1.736, 2.116, 10.557], [9.073, 8.654, 8.48], [3.253, 4.023, 11.418], [10.499, 4.667, 12.642], [7.788, 0.943, 11.183], [1.532, 5.813, 10.027], [4.669, 0.466, 14.483], [2.371, 8.094, 11.764], [6.144, 8.163, 10.682], [8.891, 0.75, 12.378], [1.024, 6.016, 12.439], [0.051, 5.19, 9.796], [6.342, 1.71, 7.871], [2.511, 9.424, 8.694], [1.383, 8.343, 6.184], [0.372, 8.169, 13.539], [2.467, 2.821, 7.631], [5.47, 8.047, 7.564], [5.261, 2.635, 7.055], [6.211, 5.659, 14.644], [9.355, 0.16, 6.82], [1.267, 4.969, 6.835], [10.402, 2.577, 6.745], [9.43, 6.233, 9.221], [3.481, 10.419, 6.036], [10.253, 1.352, 8.995], [1.682, 10.198, 9.82], [5.488, 6.889, 9.823], [2.72, 5.62, 6.514], [4.621, 1.593, 13.341], [9.834, 4.626, 11.176], [5.947, 1.738, 9.458], [5.248, 8.244, 12.031], [2.336, 2.821, 11.854], [7.583, 8.795, 6.235], [6.082, 9.27, 6.7], [6.26, 0.729, 10.7], [3.801, 7.84, 12.649], [9.104, 7.708, 9.803], [2.229, 6.995, 5.75], [10.382, 0.648, 11.588], [9.071, 9.065, 6.891], [2.196, 9.582, 5.465], [10.34, 10.09, 15.278], [1.453, 8.596, 7.79], [3.56, 4.339, 5.848], [7.729, 7.789, 10.663], [3.37, 10.364, 7.676], [10.296, 8.027, 10.902], [4.518, 7.212, 8.573], [3.714, 2.834, 6.534], [8.978, 2.016, 13.375], [9.566, 4.765, 13.907], [0.908, 9.97, 16.485], [6.781, 7.002, 15.32], [2.985, 1.782, 12.932], [0.698, 0.928, 10.224], [5.275, 1.066, 11.935], [3.457, 1.497, 5.604], [0.499, 9.737, 21.339], [4.003, 1.964, 21.547], [0.297, 0.844, 17.555], [7.786, 7.888, 14.486], [3.555, 8.52, 14.05], [7.502, 0.491, 22.928], [5.718, 3.328, 19.704], [7.498, 9.737, 21.34], [1.992, 8.579, 16.065], [5.862, 5.87, 19.235], [2.15, 3.38, 19.51], [5.75, 6.898, 23.358], [7.444, 4.608, 19.172], [4.001, 0.49, 22.926], [2.082, 2.226, 17.502], [7.67, 10.142, 19.294], [2.316, 7.278, 18.099], [2.25, 8.328, 21.823], [9.25, 3.082, 21.843], [9.248, 4.456, 23.312], [2.251, 1.641, 23.363], [9.204, 7.477, 17.745], [5.75, 8.328, 21.823], [0.604, 10.098, 19.365], [5.875, 2.077, 18.01], [4.007, 9.588, 15.74], [5.741, 7.46, 17.967], [3.983, 4.648, 19.152], [4.157, 10.09, 19.196], [7.499, 5.748, 22.938], [3.999, 5.748, 22.937], [5.704, 8.618, 19.663], [9.249, 6.897, 23.358], [5.748, 9.702, 23.29], [3.956, 6.123, 17.656], [2.248, 4.456, 23.312], [5.751, 3.08, 21.844], [4.777, 0.468, 17.293], [7.83, 1.248, 17.937], [5.847, 0.702, 19.564], [0.5, 5.747, 22.936], [1.749, 2.98, 15.732], [3.998, 4.488, 21.358], [0.501, 0.491, 22.926], [9.342, 8.608, 19.66], [5.534, 7.979, 15.904], [9.962, 7.496, 15.779], [0.499, 4.489, 21.357], [5.75, 4.456, 23.312], [7.5, 4.49, 21.357], [2.206, 8.583, 19.688], [0.5, 1.966, 21.548], [9.253, 9.7, 23.291], [2.249, 6.897, 23.356], [7.078, 3.661, 17.494], [4.0, 7.212, 21.541], [0.499, 7.211, 21.54], [9.25, 8.327, 21.823], [0.601, 6.185, 17.733], [9.143, 3.329, 19.695], [2.252, 3.08, 21.843], [9.251, 1.64, 23.365], [7.5, 7.211, 21.54], [7.502, 1.966, 21.549], [7.412, 6.555, 16.847], [9.447, 0.705, 19.71], [0.465, 4.751, 19.258], [5.753, 1.64, 23.365], [2.251, 9.703, 23.292], [2.286, 5.852, 19.545], [9.033, 5.864, 19.008], [3.995, 9.736, 21.338], [9.434, 1.984, 18.418], [4.005, 3.158, 17.705], [0.77, 1.552, 14.242], [1.116, 7.433, 15.047], [8.736, 9.864, 13.124], [3.764, 6.22, 12.594], [2.273, 0.408, 16.214], [0.179, 3.308, 17.809], [4.002, 4.951, 14.632], [1.957, 5.955, 15.114], [9.283, 8.802, 14.408], [7.399, 3.758, 13.945], [7.556, 8.778, 17.843], [0.416, 8.921, 17.736], [2.604, 5.618, 11.41], [2.404, 0.631, 19.065], [1.08, 3.432, 12.772], [0.317, 4.71, 15.864]]}, "run_times": ["melt and quench of 2 cells with the learned potential PET-MAD, 64 runs (162 atoms): 1,917 to 4,628 s each on 4 vCPUs (AMD EPYC, Intel Xeon).", "r²SCAN relaxation, 128 runs (162 atoms): 103 to 1,247 s each on 16 vCPUs (AMD EPYC, Intel Xeon).", "HSE06 single point, 4 runs (162 atoms): 404 to 486 s each on 16 vCPUs (AMD EPYC)."]}